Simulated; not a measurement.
{"formula": "Ni14AlSi", "space_group": "P4/mmm", "property": "electric field gradients and quadrupole couplings", "method": {"name": "r²SCAN", "program": "our DFT code", "known_error": "In our tests on 74 crystals, none a known magnet or with a U, 83 quadrupole couplings lay typically 10% from the measured ones, but small ones can be far off, and in four salts with nearly degenerate d orbitals Fe's Mössbauer splittings were mostly 1.6 to 3 times too large."}, "notes": ["The gradients are for atoms at rest. Vzz is the tensor's principal value of largest size. A coupling is the size of eQVzz/h, for the isotope's tabulated quadrupole moment Q (Stone, IAEA, INDC(NDS)-0833, 2021). A site's number counts its element's sites in the structure's order.", "The gradients are those of the magnetic state, whose order, uneven filling of the orbitals or slight distortion can give a site a gradient or an asymmetry that the structure's symmetry forbids. Where it makes a site's atoms differ, the largest is given. An NQR line leaves out the hyperfine field of that order, which would split it.", "The remaining notes are on the crystal's structure and ground state.", "r²SCAN can give a metal moments that are too large, or that the real one lacks, and can choose the wrong order."], "caution": "Some of these results are doubtful; see the notes after them.", "values": {"sites": {"Ni1": {"Vzz_1e21_V_per_m2": 1.01, "asymmetry": 0.0, "isotope": "61Ni", "quadrupole_coupling_size_MHz": 3.97, "highest_NQR_line_MHz": 1.99}, "Ni2": {"Vzz_1e21_V_per_m2": 1.43, "asymmetry": 0.0, "isotope": "61Ni", "quadrupole_coupling_size_MHz": 5.61, "highest_NQR_line_MHz": 2.8}, "Ni3": {"Vzz_1e21_V_per_m2": -2.12, "asymmetry": 0.26, "isotope": "61Ni", "quadrupole_coupling_size_MHz": 8.31, "highest_NQR_line_MHz": 4.2}, "Ni4": {"Vzz_1e21_V_per_m2": 1.2, "asymmetry": 0.12, "isotope": "61Ni", "quadrupole_coupling_size_MHz": 4.69, "highest_NQR_line_MHz": 2.35}, "Ni5": {"Vzz_1e21_V_per_m2": 0.48, "asymmetry": 0.14, "isotope": "61Ni", "quadrupole_coupling_size_MHz": 1.89, "highest_NQR_line_MHz": 0.947}, "Al": {"Vzz_1e21_V_per_m2": -0.16, "asymmetry": 0.0, "Vzz_axis": "along c", "isotope": "27Al", "quadrupole_coupling_size_MHz": 0.575, "highest_NQR_line_MHz": 0.172}, "Si": {"Vzz_1e21_V_per_m2": -0.37, "asymmetry": 0.0}}}, "structure": {"cell": {"a": 4.945, "c": 6.954}, "sites": [["Ni", "1a", 0, 0, 0], ["Ni", "1c", 0.5, 0.5, 0], ["Ni", "2e", 0, 0.5, 0.5], ["Ni", "2f", 0, 0.5, 0], ["Ni", "8r", 0.2524, 0.2524, 0.2487], ["Al", "1b", 0, 0, 0.5], ["Si", "1d", 0.5, 0.5, 0.5]], "relaxed_in": "r²SCAN", "starting_structure": "a calculated one from the Alexandria database"}, "ground_state": {"method": "r²SCAN", "program": "our DFT code", "energy_above_hull_meV_per_atom": 32, "magnetic_order": "ferromagnetic"}, "notes_on_the_results": {"notes": ["By Löwdin's projections, Al's p orbital along the axis of Vzz holds 0.92 electrons, and the two across it 0.87 each on average. These counts move charge from anions to cations, so they compare only between sites with like neighbours, and to about 0.03 electron. In our tests an imbalance of under 0.2 electron followed the gradient poorly.", "The gradient at Ni1, Ni2, Ni3, Ni4 and Ni5 is less sure than the known error says. In our repeats of gradients over 0.3 × 10²¹ V/m² that passed our other checks, our DFT code's and VASP's sizes differed by over a quarter at 17 of 48 sites of Ni and 12 of 44 of Ir, against 4% of all others.", "At Ni1, Ni2, Ni3, Ni4, Ni5 and Si, a coarser mesh of k-points may change the gradient by up to a quarter, or by 0.04 × 10²¹ V/m² where it is small."]}, "run_times": {"this_property": ["Our DFT code, r²SCAN single point with electric field gradients, 2 runs (16 atoms, spin-polarised): 51 s (1,134 k-points) and 86 s (490 k-points) on 16 vCPUs.", "Our DFT code, r²SCAN single point (16 atoms, 1,280 k-points, spin-polarised): 3.4 min on 16 vCPUs (Intel Xeon).", "Together these used 90 vCPU-minutes."]}}